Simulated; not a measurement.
{"formula": "CuHgZnF6", "space_group": "C2/c", "property": "Bader charges", "method": {"name": "r²SCAN+U (U = 3 eV on Cu), with Bader's analysis of the density", "program": "our DFT code", "known_error": "In our tests on over 100 crystals, our DFT code's and VASP's mean charges of an element differed by 0.01 e in the median, and by about 0.3 e at most, in perchlorates, where our DFT code's match a calculation with all the electrons."}, "notes": ["A Bader charge is not an oxidation state: in a salt it's usually smaller, and in an alloy it also counts how the atoms share the space.", "Our own script averages the atoms' charges, and gives any maximum of the density on a bond between two like atoms of a non-metal or metalloid to those atoms.", "The values leave out spin–orbit coupling.", "The remaining notes are on the crystal's structure and ground state.", "In our tests on five chlorides and bromides, the gap in r²SCAN with a U was up to 1.5 eV too narrow. We have tested no fluoride, whose gap may be several eV too narrow.", "r²SCAN+U can choose the wrong magnetic order, or give one to a crystal that really has none.", "With a U, an order of the d orbitals can distort a crystal far more than it really does."], "caution": "The crystal's structure or ground state is in some doubt; see the notes after the results.", "structure": {"cell": {"a": 5.49, "b": 8.939, "c": 9.772, "beta": 90.89}, "sites": [["Cu", "4e", 0, 0.3387, 0.25], ["Hg", "4a", 0, 0, 0], ["Zn", "4e", 0, 0.6748, 0.25], ["F", "8f", 0.1343, 0.4992, 0.3591], ["F", "8f", 0.156, 0.1717, 0.8729], ["F", "8f", 0.1782, 0.189, 0.3513]], "relaxed_in": "r²SCAN+U (U = 3 eV on Cu)", "starting_structure": "a calculated one from the Alexandria database"}, "values": {"mean_charges_e": {"Cu": 1.44, "Hg": 1.38, "Zn": 1.52, "F": -0.72}, "mean_basin_volumes_Å3": {"Cu": 9.0, "Hg": 18.8, "Zn": 8.5, "F": 13.9}}, "ground_state": {"method": "r²SCAN+U", "program": "our DFT code", "energy_above_hull_meV_per_atom": 26, "magnetic_order": "ferromagnetic", "kind_of_order_is_decided_in_this_method": false}, "notes_on_the_results": {"notes": ["The remaining notes are on the crystal's structure and ground state.", "The crystal's relaxation began in space group P-31c with 18 atoms in the primitive cell, and didn't keep that symmetry.", "The magnetic order is undecided, since the lowest states are too close to rank with confidence.", "The gap depends on the order: in r²SCAN+U and on the same k-points, another state, with opposed spins and no net moment, has a gap that is 0.11 eV wider."]}, "run_times": {"this_property": ["Our DFT code, r²SCAN+U single point with Bader charges (18 atoms, 180 k-points, spin-polarised): 54 s on 16 vCPUs (Intel Xeon)."]}}